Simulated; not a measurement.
{"formula": "LuBr2Cl", "space_group": "C2", "property": "spin–orbit splittings at the band edges", "method": {"name": "r²SCAN with spin–orbit coupling", "program": "dft", "known_error": "In our tests on 11 semiconductors with no atom heavier than tellurium, r²SCAN's split-off energies were typically 5% under the measured ones (in Carrier and Wei, arXiv:cond-mat/0403409), while its gaps are usually too narrow, and its spin splittings have had only one test against measurement (Sakano et al., arXiv:1205.3005)."}, "notes": ["The bands, and so the gap, were made self-consistent with spin–orbit coupling, with no atom moved.", "Coordinates of k are in the reciprocal axes of the conventional cell.", "The remaining notes are on the crystal's structure and ground state.", "The gap of a halide in r²SCAN+rVV10 is typically 25 to 35% too narrow, by our tests."], "caution": "Some of these results are doubtful; see the notes after them.", "values": {"r²SCAN_gap_without_the_coupling_eV": 4.48, "r²SCAN_gap_with_the_coupling_eV": 4.37, "valence_top_at": "Γ", "conduction_bottom_at": "zone-boundary point k = (0, 1, 0)", "valence_spin_splitting_meV": 0, "valence_spin_splitting_coefficient_α_eV_Å": 0.06, "conduction_spin_splitting_meV": 0, "conduction_spin_splitting_coefficient_α_eV_Å": "under 0.05"}, "structure": {"cell": {"a": 6.757, "b": 11.89, "c": 6.596, "beta": 108.73}, "sites": [["Lu", "2a", 0, 0, 0], ["Lu", "2a", 0, 0.3343, 0], ["Br", "4c", 0.2303, 0.1663, 0.2538], ["Br", "4c", 0.2485, 0.3406, 0.745], ["Cl", "4c", 0.2506, 0.4852, 0.226]], "relaxed_in": "r²SCAN+rVV10", "starting_structure": "a guess, made by putting other elements into another crystal's structure, and relaxing or resizing it with learned potentials"}, "ground_state": {"method": "r²SCAN+rVV10", "program": "dft", "energy_above_hull_meV_per_atom": 2, "magnetic_order": "none"}, "notes_on_the_results": {"notes": ["Without the coupling, the valence edge at Γ has three levels within 239 meV. With it, the second pair of levels there lies 171 meV lower than the first, and the third 465 meV lower. The closest fit to one threefold level has a split-off energy of 340 meV. That doesn't count as a value, since without the coupling another level lies only 180 meV beyond them, and may be among those pairs.", "Without the coupling, the conduction edge isn't a threefold level that lies clear of the other bands, so it gets no split-off energy.", "Spins at the valence edge: the band's two branches lie within 1 meV of each other. Near Γ they part by 2αk, with a linear coefficient α of 0.06 eV Å roughly along [1 0 3] and under 0.05 across it. The spins point towards the point or away from it, in a radial pattern, one way where k lies roughly along [1 0 −3] and the other way where it lies across that. Their component along any one axis makes up at most 78% of their squared length, with each direction of k weighted by its splitting squared. Rashba's pattern makes up 14% of the spins' squared length, with the same weights.", "Spins at the conduction edge: the band's two branches lie within 1 meV of each other. Near the zone-boundary point k = (0, 1, 0) they have no splitting that is linear in k, or one with a coefficient under 0.05 eV Å. The fit gives about 0.015, which is too small to be resolved here."]}, "run_times": {"this_property": ["r²SCAN single point, 2 runs (8 atoms): 7 s (36 k-points) and 21 s (180 k-points) on 4 vCPUs (Intel Xeon).", "r²SCAN single point with band energies, 2 runs (8 atoms, 36 k-points): 14 s (bands at 10 k-points) and 30 s (bands at 97 k-points) on 4 vCPUs (Intel Xeon).", "r²SCAN+SOC single point with band energies (8 atoms, 36 k-points, with a search for the band edges over many further k-points): 39 s on 16 vCPUs (Intel Xeon).", "Together these used 15 vCPU-minutes."]}}